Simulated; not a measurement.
{"formula": "NaMgNiIO6", "space_group": "P312", "property": "relaxed structure and formation energy", "method": {"name": "r²SCAN", "program": "dft", "known_error": "On oxides and halides in our tests, it missed measured formation enthalpies by 0.07 eV per atom and volumes by 1% on average. Its competing phases and elements may have used any of our builds. Put on one zero, their energies agreed within 0.13 meV per atom in nine of ten, but about one magnetic run in fifty ended in another state."}, "notes": ["A learned potential took the relaxation's first steps, and DFT finished it. No distortion of lower symmetry was looked for, except any that an order of spins or orbitals brings, so the crystal may be unstable against one.", "The values with spin–orbit coupling rest on a further run, with no atom moved and the spins started along c. All the others leave it out.", "The hull is built from a list of measured and predicted phases of these elements, in the same method. Most of those were relaxed by a learned potential and then loosely by DFT, which in a few left the potential's cell as it was.", "In our tests the cohesive energies of 22 transition metals missed by 0.4 eV per atom on average, and a compound carries its elements' errors in proportion.", "Its gap is called direct or indirect in the zone of the magnetic cell, which is 4 times as large as the crystal's primitive cell and folds its bands.", "r²SCAN can choose the wrong magnetic order, or give one to a crystal that really has none."], "caution": "Some of these results are doubtful; see the notes after them.", "values": {"formation_energy_eV_per_atom": -1.232, "energy_above_hull_meV_per_atom": 143, "cohesive_energy_eV_per_atom": 3.81, "band_gap_eV": 2.19, "gap_is_direct": false, "least_direct_gap_eV": 2.2, "density_g_per_cm3": 4.43, "volume_Å3_per_atom": 12.31, "magnetic_order": "antiferromagnetic", "kind_of_order_is_decided_in_this_method": true, "net_moment_μB_per_formula_unit": 0.0, "formation_energy_with_spin_orbit_eV_per_atom": -1.223, "band_gap_with_spin_orbit_eV": 2.17, "dimensions_of_bonding": 3, "is_polar": false, "nearest_neighbours_Å": {"I–O": 1.89, "Ni–O": 2.1, "Mg–O": 2.11, "Na–O": 2.46}, "neighbours": {"Na": "6 O at 2.46 Å [NaO₆ octahedron, angles 87 to 97°]", "Mg": "6 O at 2.11 Å", "Ni": "6 O at 2.10 Å [NiO₆ octahedron, angles 77 to 98°]", "I": "6 O at 1.89 Å [IO₆ octahedron, angles 87 to 99°]", "O": "1 I at 1.89 Å, 1 Ni at 2.10 Å, 1 Mg at 2.11 Å and 1 Na at 2.46 Å"}, "shortest_distances_of_other_pairs_Å": {"Na–Mg": 3.0, "Na–Ni": 3.99, "Mg–Ni": 3.99}, "lowest_mixture_of_other_formulas": [{"formula": "NaMg2IO6", "space_group": "Pnnm", "share_of_atoms": 0.5, "formation_energy_eV_per_atom": -1.737, "structure_is_by_analogy": true}, {"formula": "Ni2O3", "space_group": "R-3c", "share_of_atoms": 0.25, "formation_energy_eV_per_atom": -1.069, "structure_is_by_analogy": true}, {"formula": "NaIO3", "space_group": "Pnma", "share_of_atoms": 0.25, "formation_energy_eV_per_atom": -0.956, "structure_is_from": "the Materials Project"}], "energy_above_that_mixture_meV_per_atom": 143}, "structure": {"cell": {"a": 5.195, "c": 5.269}, "sites": [["Na", "1a", 0, 0, 0], ["Mg", "1c", "1/3", "2/3", 0], ["Ni", "1f", "2/3", "1/3", 0.5], ["I", "1d", "1/3", "2/3", 0.5], ["O", "6l", 0.0315, 0.3929, 0.282]], "relaxed_in": "r²SCAN", "before_relaxation": {"source": "a calculated one from the Materials Project", "space_group": "P312", "cell": {"a": 5.278, "c": 5.326}, "sites": [["Na", "1a", 0, 0, 0], ["Mg", "1c", "1/3", "2/3", 0], ["Ni", "1f", "2/3", "1/3", 0.5], ["I", "1d", "1/3", "2/3", 0.5], ["O", "6l", 0.0324, 0.3956, 0.2813]]}}, "notes_on_the_results": {"notes": ["Through its 6 O, Na shares edges with 3 Mg, and corners with 6 Ni and 6 I. Through its 6 O, Mg shares faces with 2 I, edges with 3 Na, and corners with 6 Ni. Through its 6 O, Ni shares edges with 3 I, and corners with 6 Na and 6 Mg. Through its 6 O, I shares faces with 2 Mg, edges with 3 Ni, and corners with 6 Na.", "The formation energy is relative to bcc Na, hcp Mg, ferromagnetic fcc Ni, solid I₂ and O₂ molecules.", "Another structure of this formula, one from the Materials Project in space group R3, lies 120 meV per atom below the crystal. That structure has a formation energy of −1.352 eV per atom and 11.2 Å³ per atom, and is listed with 10 atoms in its primitive cell. On its own mesh of k-points, that structure's gap is 2.0 eV in r²SCAN (a full calculation may find another magnetic order, and a gap that differs by about 1 eV).", "Without a U, the gap in r²SCAN of a compound with moments on an open d shell can be several times too narrow."]}, "run_times": {"relaxation_and_ground_state": ["The learned potential PET-OMat, first guess at the structure, which DFT may not use (10 atoms): 9 s on 4 vCPUs (AMD EPYC).", "r²SCAN single point, 8 runs: from 3 s (10 atoms, 4×4×4 k-mesh, light settings) to 12 s (10 atoms, 8×8×8 k-mesh, spin-polarised) on 4 vCPUs (AMD EPYC), summing to 53 s.", "r²SCAN single point, 3 runs (spin-polarised): from 10 s (40 atoms, 16 k-points, light settings) to 33 s (40 atoms, 128 k-points) on 16 vCPUs, summing to 57 s.", "r²SCAN relaxation (10 atoms, 81 k-points, spin-polarised, 6 steps): 9 s on 4 vCPUs (AMD EPYC).", "r²SCAN single point with band energies, 3 runs (40 atoms, spin-polarised): from 12 s (16 k-points, bands at 12 k-points) to 57 s (128 k-points, bands at 42 k-points) on 16 vCPUs (AMD EPYC), summing to 1.9 min.", "r²SCAN+SOC single point with band energies (40 atoms, 16 k-points, bands at 12 k-points): 37 s on 16 vCPUs (AMD EPYC).", "Together these used 60 vCPU-minutes."]}}